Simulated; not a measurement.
{"formula": "BaSrGa4O8", "space_group": "Imm2", "property": "Seebeck coefficient against doping and temperature", "of": {"carriers": "electrons"}, "method": {"name": "Boltzmann equation at a constant relaxation time, on HSE06's bands with spin–orbit coupling, as our own script fitted them to its levels and r²SCAN's", "program": "The DFT code and BoltzTraP2 26.3.1", "known_error": "In our only tests with gaps over 1 eV in r²SCAN, on three oxides and TiCoSb, whose gaps reach 2.2 eV, it fell short of all 14 measured coefficients, typically by a third."}, "notes": ["BoltzTraP2 interpolated the bands from 106 k-points that symmetry leaves distinct, and misses further points near the edges by about 2 meV.", "Each mass is that of one parabolic band with as many electrons and the same conductivity or Seebeck coefficient.", "The values without an axis are for grains of all orientations side by side.", "While one sign of carrier conducts, the coefficient depends on how the relaxation time changes with energy, and not on its length. The second set of values has scattering in proportion to the density of states, which in doped crystals missed measurements by more, nearly always falling short, and sometimes had the wrong sign.", "The highest power factor is sought among the dopings of 10¹⁷ to 10²¹ per cm³ that give the coefficient the carriers' own sign, and leave the Fermi level within 0.5 eV of the gap.", "Doping only moves the Fermi level in the static crystal's bands, which is crude at 10²¹ per cm³. Phonon drag and polarons are left out, and whether the crystal can be so doped or so heated isn't calculated.", "The remaining notes are on the crystal's structure and ground state.", "The gap in r²SCAN is typically 20 to 30% too narrow, by our tests."], "caution": "Some of these results are doubtful; see the notes after them.", "structure": {"cell": {"a": 8.446, "b": 9.281, "c": 5.239}, "sites": [["Ba", "2a", 0, 0, 0], ["Sr", "2b", 0, 0.5, 0.4354], ["Ga", "8e", 0.2068, 0.3324, 0.9613], ["O", "4c", 0.2026, 0, 0.5822], ["O", "4d", 0, 0.3223, 0.0701], ["O", "8e", 0.2131, 0.3319, 0.6098]], "relaxed_in": "r²SCAN", "starting_structure": "a calculated one, made by putting other elements into a structure from the Materials Project or the Crystallography Open Database and relaxing it with the learned potential PET-OMat"}, "values": {"net_doping_per_cm3": [1e+18, 1e+19, 1e+20, 1e+21], "seebeck_coefficient_microvolt_per_K": {"300 K": [-366, -180, -52, null], "600 K": [-456, -262, -99, null], "900 K": [-510, -314, -137, null]}, "seebeck_coefficient_with_scattering_by_density_of_states_microvolt_per_K": {"300 K": [-317, -139, -32, null], "600 K": [-407, -216, -65, null], "900 K": [-460, -265, -96, null]}, "seebeck_coefficient_by_axis_microvolt_per_K": {"a": {"300 K": [-366, -180, -52, null], "600 K": [-456, -262, -99, null], "900 K": [-510, -314, -137, null]}, "b": {"300 K": [-366, -180, -52, null], "600 K": [-456, -262, -99, null], "900 K": [-510, -314, -137, null]}, "c": {"300 K": [-366, -180, -52, null], "600 K": [-457, -263, -99, null], "900 K": [-510, -314, -137, null]}}, "conductivity_over_relaxation_time_1e18_per_ohm_m_s": {"300 K": [0.075, 0.74, 7.0, null], "600 K": [0.073, 0.72, 6.9, null], "900 K": [0.071, 0.7, 6.8, null]}, "conductivity_over_relaxation_time_by_axis_1e18_per_ohm_m_s": {"a": {"300 K": [0.067, 0.67, 6.3, null], "600 K": [0.065, 0.65, 6.2, null], "900 K": [0.063, 0.63, 6.0, null]}, "b": {"300 K": [0.077, 0.76, 7.2, null], "600 K": [0.074, 0.74, 7.1, null], "900 K": [0.072, 0.72, 6.9, null]}, "c": {"300 K": [0.08, 0.8, 7.5, null], "600 K": [0.078, 0.78, 7.4, null], "900 K": [0.076, 0.76, 7.3, null]}}, "fermi_level_above_the_conduction_band_bottom_eV": {"300 K": [-0.04, 0.03, 0.2, null], "600 K": [-0.14, -0.02, 0.19, null], "900 K": [-0.27, -0.08, 0.17, null]}, "conductivity_mass_in_electron_masses": {"300 K": [0.38, 0.38, 0.4, null], "600 K": [0.39, 0.39, 0.41, null], "900 K": [0.4, 0.4, 0.42, null]}, "seebeck_mass_in_electron_masses": {"300 K": [0.37, 0.37, 0.38, null], "600 K": [0.38, 0.38, 0.38, null], "900 K": [0.38, 0.38, 0.39, null]}, "highest_power_factor_over_relaxation_time_1e10_W_per_m_K2_s": {"300 K": 2.5, "600 K": 7.0, "900 K": 13}, "doping_at_that_power_factor_per_cm3": {"300 K": 2e+19, "600 K": 6e+19, "900 K": 1e+20}, "seebeck_coefficient_at_that_power_factor_microvolt_per_K": {"300 K": -129, "600 K": -131, "900 K": -134}, "gap_of_these_bands_eV": 4.93}, "ground_state": {"method": "r²SCAN", "program": "dft", "energy_above_hull_meV_per_atom": 0, "magnetic_order": "none"}, "notes_on_the_results": {"notes": ["The bands are r²SCAN's, corrected by a fit to HSE06's own levels at 40 k-points. Near the edges the fit misses a point that is left out of it by about 3 meV, on average.", "The bands have a gap of 4.93 eV, against a gap of 3.86 eV in r²SCAN with spin–orbit coupling.", "Within 0.3 eV of their bottom, the conduction bands have minima at Γ (one valley).", "A null Seebeck coefficient at one doping is where the Fermi level would lie over 0.5 eV beyond the gap, which wasn't calculated."]}, "run_times": {"this_property": ["r²SCAN+SOC single point with band energies, 4 runs (14 atoms, 45 k-points): from 13 s (bands at 10 k-points) to 26 s (bands at 63 k-points) on 16 vCPUs (AMD EPYC), summing to 81 s.", "Gaussian-process model of a hybrid's correction to the bands, 3 runs: 1 s each on 4 vCPUs (AMD EPYC), summing to 3 s.", "HSE06+SOC single point with band energies, 2 runs (14 atoms, 24 k-points, light settings): 3.0 min (bands at 18 k-points) and 3.4 min (bands at 12 k-points) on 16 vCPUs (AMD EPYC).", "BoltzTraP2, band interpolation and Boltzmann transport (14 atoms, 24 bands, 106 irreducible k-points): 7 s on 4 vCPUs (AMD EPYC).", "BoltzTraP2, band interpolation and search for valleys (14 atoms, 24 bands, 106 irreducible k-points): 4 s on 4 vCPUs (AMD EPYC).", "Together these used 2.1 vCPU-hours."]}}